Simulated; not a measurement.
{"formula": "RbAg2CeCl8", "space_group": "P-1", "property": "refractive index and optical absorption", "method": {"name": "r²SCAN+rVV10 by independent particles, moved to HSE06's gap, without excitons, local fields, phonons or spin–orbit coupling", "program": "dft", "known_error": "We have no test on magnets, and in our tests on 54 other crystals with direct gaps over 1.2 eV, it missed the refractive index measured below the gap by 3% on average."}, "notes": ["In a magnet one shift for all transitions is crude, and those within an ion's own shell, which colour many such crystals, are missing. r²SCAN+rVV10 misplaces the f levels of Ce, so the transitions from or to them are unreliable.", "The onsets share the error of HSE06's gap. We have no test on such magnets, and in our tests on 44 magnetic insulators of 3d metals HSE06 missed the measured gap by 0.7 eV on average.", "The remaining notes are on the crystal's structure and ground state.", "r²SCAN+rVV10 can choose the wrong magnetic order, or give one to a crystal that really has none."], "caution": "Some of these results are doubtful; see the notes after them.", "structure": {"cell": {"a": 6.327, "b": 6.309, "c": 9.009, "alpha": 99.53, "beta": 108.99, "gamma": 90.49}, "sites": [["Rb", "1a", 0, 0, 0], ["Ag", "2i", 0.4753, 0.383, 0.7975], ["Ce", "1b", 0, 0, 0.5], ["Cl", "2i", 0.2127, 0.4909, 0.9549], ["Cl", "2i", 0.2303, 0.3593, 0.5134], ["Cl", "2i", 0.2309, 0.8121, 0.3286], ["Cl", "2i", 0.314, 0.9335, 0.764]], "relaxed_in": "r²SCAN+rVV10", "starting_structure": "a calculated one from the Alexandria database"}, "values": {"refractive_index_at_long_wavelengths": 3.74, "electronic_permittivity": 18.4, "refractive_index_at_589_nm": 1.69, "refractive_index_at_589_nm_by_polarisation": {"at 28° from a": 1.03, "at 50° from c": 1.92, "at 12° from b": 2.12}, "birefringence_at_long_wavelengths": 4.751, "birefringence_at_589_nm": 1.091, "abbe_number": null, "onset_of_direct_absorption_at_1_per_μm_eV": 0.44, "onset_above_band_gap_eV": 0.01, "onset_of_direct_absorption_at_10_per_μm_eV": 0.44, "direct_absorption_at_589_nm_per_μm": 11, "efficiency_of_an_ideal_solar_cell_0.5_μm_thick_by_direct_absorption_percent": 11.2}, "ground_state": {"method": "r²SCAN+rVV10", "program": "dft", "energy_above_hull_meV_per_atom": 80, "magnetic_order": "antiferromagnetic"}, "notes_on_the_results": {"notes": ["Every transition is moved up by 0.21 eV, which makes the least direct gap 0.44 eV, as in HSE06. That is also its band gap, to within 0.02 eV.", "The transition across r²SCAN+rVV10's least direct gap is weak: its Kane energy 2|p|²/m is 0.27 eV, as a mean over polarisations. No transition at that point up to 3.0 eV higher has a mean Kane energy of 1 eV. But absorption is strong just above that gap, so the transition across the least direct gap doesn't describe the edge.", "Some polarisation reaches 1 per μm at 0.44 eV, and at 1.40 eV all of them do, a spread of 0.96 eV. The first polarisation lies at 10° from a and the last at 32° from b, 84° apart. In between, the strongest absorption falls back to 0.73 per μm, at 1.06 eV.", "Up to 7 eV, the mean ε₂, smoothed by 0.1 eV, has 5 peaks, of which the lowest in energy and the most prominent are 37 at 0.5 eV, 3.3 at 1.5 eV, 1.8 at 2.7 eV and 2.8 at 6.7 eV.", "Light of 589 nm lies above the direct gap, so the index there is the real part of a complex one, which we haven't tested and which can change fast with the wavelength. The mean index rises by 0.2707 from 656 to 486 nm, for an Abbe number of 2.6, which doesn't count, since the crystal absorbs at or near those wavelengths.", "The mean indices, the absorption, its onsets and the efficiency are from n and k averaged over the three principal polarisations, whose permittivities are the eigenvalues of the complex tensor. The electronic permittivity is the mean of those eigenvalues in the static limit, and so needn't be the mean index squared. At 589 nm the three polarisations have indices of 1.03, 1.95 and 2.10, and coefficients 4πk/λ of 11, 14 and 6.6 per μm. The principal polarisations aren't all linear here, so their indices differ from those of linear ones, which give the birefringence. The onsets that are given for single polarisations are for linear ones, which needn't be these. Where the polarisations differ much, a real film or powder can be far from their mean, depending on its grains' size and orientation.", "Sunlight (AM1.5G) offers 66.8 mA/cm² above the band gap of 0.43 eV, of which a film 500 nm thick on a mirror, with no reflection at its front, absorbs 66.8. With only the radiative loss of a perfect absorber with that gap, a film's efficiency would be 11.2%.", "Part of the solar current comes from photon energies at which a polarisation has a negative ε₁, and a flat face would reflect over 90% of its light. Leaving those k out would lower the efficiency from 11.2 to 8.4%.", "Where absorption is strong near so narrow a direct gap, a small error in that gap changes the index greatly, even at long wavelengths. So the index, the permittivity and any birefringence may be far off.", "The remaining notes are on the crystal's structure and ground state.", "In r²SCAN+rVV10, a gap as narrow as this crystal's is often half the real one, or less."]}, "run_times": {"this_property": ["HSE06 single point with band energies, 2 runs (24 atoms, 12 k-points, spin-polarised): 10 min (bands at 7 k-points) and 18 min (bands at 9 k-points) on 32 vCPUs (Intel Xeon).", "PBEsol+U single point (24 atoms, 4 k-points, spin-polarised): 29 s on 4 vCPUs (Intel Xeon).", "HSE06 single point (24 atoms, 12 k-points, spin-polarised): 4.7 min on 32 vCPUs (Intel Xeon).", "r²SCAN+rVV10 single point with independent-particle optics, 2 runs (24 atoms, 160 k-points, spin-polarised): 5.7 min (1 k-point for the optics, 55 empty bands) and 2.2 h (143 empty bands, k·p interpolation between the k-points) on 16 vCPUs (Intel Xeon).", "Together these used 55 vCPU-hours."]}}